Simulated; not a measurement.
{"title": "Ir dissolved in CsCl-type RuSi", "series": ["Guests in CsCl-type RuSi, between the sites", "Guests in CsCl-type RuSi, on the Ru site", "Guests in CsCl-type RuSi, on the Si site", "Ir in silicides, between the sites", "Ir in silicides, on a metal's site", "Ir in silicides, on a non-metal's site"], "method": "Plane-wave PAW DFT in our DFT code, in a neutral periodic cell of the ideal crystal, of fixed size, at 0 K, with no zero-point energy or spin–orbit coupling. The learned potential PET-OMat-S 1.0 proposed starting structures, and gives none of the values. r²SCAN relaxed them with quicker settings: a 2×2×2 k-mesh, a smearing of 0.2 eV, coarser grids, larger cores for a host's late metals, and plane waves that fade out around 390 eV. r²SCAN's energies are single points at those structures, on a 6×6×6 mesh (interpolated from a coarser one) with that cutoff at 570 eV and a search for lower electronic and magnetic states, and are extrapolated from a smearing of 0.1 eV to none. PBEsol, RPBE and optB86b-vdW gave single points on the coarse mesh, with spin only where r²SCAN has moments and with those structures stretched to each one's own lattice, and take r²SCAN's correction for the mesh.", "definitions": "A solution energy is that of putting one guest atom in the crystal, and is positive where that costs energy. The guest comes from face-centred cubic Ir. A removed host atom goes to a reservoir at either of two limits. Each is where the host meets that pure element (hexagonal close-packed Ru; diamond-cubic Si) or, if that comes first, where the other element's vacancies cost nothing. Each method has its own limits, which are named as in r²SCAN. These are outer bounds, which ignore antisites, the host's other compounds and any that the guest would form. A relaxation volume is by how much the defect would swell a free crystal, from the cell's pressure. The strain energy is roughly what that swelling would take off the solution energy, and hasn't been taken off. A route's highest saddle includes the making of any vacancy, and so is its activation energy in equilibrium, along its easiest direction. Routes and sites that aren't listed aren't compared, and may be lower.", "known_errors": "These solution energies haven't been checked against measurements. Interstitials' barriers in compounds haven't been checked against measurements. In compounds, activation energies were on average 51% off the measured ones, and 9 of 10 were too high. That misses our mark for the values. In tests, a final mesh 1.6 times as dense moved 9 solution energies by 0.03 eV on average (0.9% of their size, and 0.06 eV at most). Cells of twice the size moved 15 solution energies by 0.05 eV on average (1.4% of their size, and 0.19 eV at most). VASP in our DFT code's place moved 9 solution energies by 0.01 eV on average (0.3% of their size, and 0.03 eV at most).", "doubts": ["Some of these results are doubtful; see the notes after them."], "host": {"name": "CsCl-type RuSi", "structure": "CsCl type", "space_group": "Pm-3m (221)", "r²SCAN lattice constants, Å": [2.914, 2.914, 2.914], "r²SCAN bulk modulus, GPa": 279, "supercell": "108 sites, at least 12.36 Å from their images", "formation energy, eV per atom": {"r²SCAN": -0.65, "PBEsol": -0.71, "RPBE": -0.6, "optB86b-vdW": -0.59}, "r²SCAN mean Bader charges, e": {"Ru": -0.78, "Si": 0.78}, "r²SCAN chemical potentials, in eV from the pure elements'": {"Si-rich": {"Ru": -1.3, "Si": 0.0}}}, "sites": {"on the Ru site": {"solution energy, eV": {"against pure Ru": {"r²SCAN": 0.56, "PBEsol": 0.5, "optB86b-vdW": 0.48}, "Ru-rich (where Si vacancies cost nothing)": {"PBEsol": -0.01, "optB86b-vdW": -0.09}, "Si-rich": {"r²SCAN": -0.74, "PBEsol": -0.93, "RPBE": -0.74, "optB86b-vdW": -0.69}}, "in r²SCAN": {"guest's nearest atoms' distances, Å": {"Si": [2.56, 2.56, 2.56, 2.56, 2.56, 2.56, 2.56, 2.56], "Ru": [2.9, 2.9, 2.9, 2.9, 2.9, 2.9]}, "guest's Bader charge, e": -1.32, "guest's Bader volume, Å³": 17.5, "guest's moment, μB": 0.0, "relaxation volume, Å³": 1.7, "those distances in the perfect crystal, Å": {"Si": [2.52, 2.52, 2.52, 2.52, 2.52, 2.52, 2.52, 2.52], "Ru": [2.91, 2.91, 2.91, 2.91, 2.91, 2.91]}, "guest's distance from the site, Å": 0.0, "largest move of a host atom, Å": 0.03, "strain energy of the fixed cell, eV": 0.0, "atoms around the guest (x y z from it, Å)": "Si -1.48 -1.48 1.48; Si 1.48 -1.48 1.48; Si -1.48 -1.47 -1.48; Si -1.48 1.48 1.47; Si 1.48 1.48 1.48; Si 1.48 -1.48 -1.48; Si 1.48 1.48 -1.48; Si -1.48 1.48 -1.48; Ru -2.90 0.00 0.00; Ru 0.00 0.00 2.90; Ru 0.00 0.00 -2.90; Ru 0.00 2.90 0.00; Ru 2.90 0.00 0.00; Ru 0.00 -2.90 0.00"}}, "on the Si site": {"solution energy, eV": {"against pure Si": {"r²SCAN": 2.9, "PBEsol": 3.12, "RPBE": 2.8, "optB86b-vdW": 2.84}, "Ru-rich (where Si vacancies cost nothing)": {"r²SCAN": 2.63, "PBEsol": 2.2, "RPBE": 2.33, "optB86b-vdW": 2.24}, "Si-rich": {"r²SCAN": 2.9, "PBEsol": 3.12, "RPBE": 2.8, "optB86b-vdW": 2.84}}, "agreement": "r²SCAN, PBEsol, RPBE and optB86b-vdW put its value against pure Si from 2.80 to 3.12 eV, a spread of 11% of r²SCAN's value.", "in r²SCAN": {"guest's nearest atoms' distances, Å": {"Ru": [2.59, 2.59, 2.59, 2.59, 2.59, 2.59, 2.59, 2.59], "Si": [2.89, 2.89, 2.89, 2.89, 2.89, 2.89]}, "guest's Bader charge, e": -0.44, "guest's Bader volume, Å³": 14.8, "guest's moment, μB": 0.0, "relaxation volume, Å³": 4.6, "those distances in the perfect crystal, Å": {"Ru": [2.52, 2.52, 2.52, 2.52, 2.52, 2.52, 2.52, 2.52], "Si": [2.91, 2.91, 2.91, 2.91, 2.91, 2.91]}, "guest's distance from the site, Å": 0.0, "largest move of a host atom, Å": 0.06, "strain energy of the fixed cell, eV": 0.01, "atoms around the guest (x y z from it, Å)": "Ru 1.49 1.49 -1.50; Ru -1.49 -1.49 -1.50; Ru -1.49 1.49 -1.50; Ru 1.49 -1.49 -1.50; Ru -1.49 1.49 1.50; Ru 1.49 1.49 1.50; Ru 1.49 -1.49 1.50; Ru -1.49 -1.49 1.50; Si 0.00 0.00 -2.89; Si 0.00 0.00 2.89; Si 2.89 0.00 0.00; Si 0.00 2.89 0.00; Si 0.00 -2.89 0.00; Si -2.89 0.00 0.00"}}, "added, as an interstitial": {"solution energy, eV": {"r²SCAN": 7.63, "PBEsol": 7.59, "RPBE": 6.88, "optB86b-vdW": 7.1}, "agreement": "r²SCAN, PBEsol, RPBE and optB86b-vdW put it from 6.88 to 7.63 eV, a spread of 10% of r²SCAN's value.", "in r²SCAN": {"form": "The guest is on a site of Ru, 0.27 Å from its centre. Empty or shared site: Ru (3.2 Å from the guest). An atom of Ru (2.5 Å from the guest) lies off the sites, 2.17 Å from an atom of Si. An atom of Ru (4.0 Å from the guest) lies off the sites, 2.17 Å from an atom of Si.", "guest's nearest atoms' distances, Å": {"Si": [2.39, 2.39, 2.49, 2.49, 2.61, 2.62, 2.98, 2.98], "Ru": [2.53, 2.75, 2.86, 2.93, 2.93, 3.0]}, "guest's Bader charge, e": -1.5, "guest's Bader volume, Å³": 17.7, "guest's moment, μB": 0.0, "relaxation volume, Å³": 29.1, "atoms around the guest (x y z from it, Å)": "Si 1.48 1.39 -1.26; Si -1.48 1.39 -1.26; Si -1.47 -1.56 -1.26; Si 1.47 -1.56 -1.26; Ru 0.00 -0.88 2.37; Si -1.39 1.35 1.75; Si 1.39 1.35 1.75; Ru 0.00 -0.12 -2.75; Ru 0.00 2.85 0.20; Ru -2.92 -0.09 0.21; Ru 2.92 -0.10 0.21; Si 1.85 -1.72 1.60; Si -1.85 -1.71 1.60; Ru 0.00 -2.99 0.27", "strain energy of the fixed cell, eV": 0.55}}}, "compared": {"Ru-rich (where Si vacancies cost nothing)": {"lowest of these sites": {"r²SCAN": "Ru site", "PBEsol": "Ru site", "RPBE": "Ru site", "optB86b-vdW": "Ru site"}, "each route's highest saddle over the guest on its lowest site, eV": {"as an interstitial": {"r²SCAN": 8.79, "PBEsol": 8.24, "RPBE": 7.72, "optB86b-vdW": 7.76}, "by Ru vacancies": {"r²SCAN": 4.85, "PBEsol": 5.39, "RPBE": 4.63, "optB86b-vdW": 4.96}, "by Si vacancies": {"r²SCAN": 5.0, "PBEsol": 3.93, "RPBE": 4.12, "optB86b-vdW": 3.86}}, "lowest of these routes": {"r²SCAN": "by Ru vacancies", "PBEsol": "by Si vacancies", "RPBE": "by Si vacancies", "optB86b-vdW": "by Si vacancies"}}, "Si-rich": {"lowest of these sites": {"r²SCAN": "Ru site", "PBEsol": "Ru site", "RPBE": "Ru site", "optB86b-vdW": "Ru site"}, "each route's highest saddle over the guest on its lowest site, eV": {"as an interstitial": {"r²SCAN": 9.05, "PBEsol": 9.16, "RPBE": 8.19, "optB86b-vdW": 8.36}, "by Ru vacancies": {"r²SCAN": 4.58, "PBEsol": 4.47, "RPBE": 4.16, "optB86b-vdW": 4.36}, "by Si vacancies": {"r²SCAN": 5.81, "PBEsol": 6.69, "RPBE": 5.53, "optB86b-vdW": 5.66}}, "lowest of these routes": {"r²SCAN": "by Ru vacancies", "PBEsol": "by Ru vacancies", "RPBE": "by Ru vacancies", "optB86b-vdW": "by Ru vacancies"}}}, "notes_on_the_results": {"doubts": ["The route by Ru vacancies has doubts, which its own record lists.", "The route by Si vacancies has doubts, which its own record lists."]}, "run_times": ["r²SCAN relaxation of the perfect supercell, in our DFT code (108 atoms): 90 s on 16 vCPUs (Intel Xeon).", "r²SCAN single points at the full cutoff, on the fine mesh with a search for lower electronic states, and on the coarse mesh, in our DFT code, 9 runs (108 to 109 atoms): 48 to 59 s each on one H100.", "single points in PBEsol, RPBE, optB86b-vdW, in our DFT code, 4 runs (108 to 109 atoms): 10 to 35 s each on one H100.", "relaxations of a reference crystal or molecule in each functional, in our DFT code, 8 runs (1 to 8 atoms): 6 to 31 s each on 8 vCPUs (AMD EPYC, AMD EPYC 9755).", "a search for single sites' forms with the learned potential PET-OMat-S 1.0, which only proposes structures, 2 runs (108 atoms): 55 to 60 s each on 4 vCPUs (AMD EPYC).", "r²SCAN relaxations of one site, in our DFT code, 2 runs (108 atoms): 97 to 117 s each on 8 vCPUs (AMD EPYC 9755).", "a search for forms and paths with the learned potential PET-OMat-S 1.0, which only proposes structures (109 atoms): 1,005 s on 8 vCPUs (AMD EPYC).", "a stretch of the search for the lowest path, which is many r²SCAN relaxations and elastic bands, in our DFT code (109 atoms): 189 s on one H100."]}